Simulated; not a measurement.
{"material": "PdZn on AlN(10-10)", "family": "contacts to nitride semiconductors", "design": {"semiconductor": "AlN", "face": "(10-10)", "contact": "PdZn"}, "name": "PdZn on AlN(10-10)", "semiconductor": "AlN", "semiconductor_face": "(10-10)", "contact": "PdZn", "contact_structure": "relaxed from COD 1538775", "contact_space_group": "P4/mmm", "spin": "none, so any magnetic order is left out", "terminating_element": null, "segregated_element": null, "method": "Periodic cells of alternating semiconductor and contact, each with two interfaces and its own orientation of the contact, which takes the strain. The learned potential PET-MAD chose each cell's endings and arrangement. Our DFT code then relaxed all but the semiconductor's middle in r²SCAN (PAW, 480 eV). A barrier joins r²SCAN's Fermi level to the bulk's HSE06 band edges through the electrostatic potential in that middle, with spin–orbit coupling in the valence edge. It and the interface energy are means of the cell's two interfaces. The interface energy is against the bulk semiconductor and the strained contact, whose strain energy is the learned potential's, at the chemical potentials given, which are in the middle of any range that is left free, and against the pure element for any added atoms. That with no reservoir has each cell at the potentials that favour it least, of those that the two crystals allow. A relaxation has settled once its forces are under 0.12 eV/Å and the next step promises under 0.03 eV, or once they are under 0.35 eV/Å and two steps have gained under 0.03 eV.", "check_against_measurements": {"summary": "This method failed its comparison with measurements on such contacts. Against published electron barriers of 13 contacts on GaN and AlN, it was 1.16 eV off (root mean square), though studies of n-type and p-type layers differ by more than that among themselves. Within one study, the difference between two contacts was 1.00 eV off, which is worse than the 0.42 eV of predicting none. AlGaN₂, BN, most compounds and interface energies are unchecked. That comparison came before the search was made to favour stoichiometric faces, and a rerun of most of its cases was still worse than predicting none. The calculated gaps of GaN and AlN are 3.15 and 5.61 eV, against a measured 3.43 (Liu et al., MRS Proceedings) and 6.02 (Physical Review B 82, 075208, 2010). So these values are this method's, and aren't known to be a real contact's.", "properties": {}}, "notes": ["with one cell, the barrier is that of the arrangement found, and another search could give a different one", "every interface is clean and at 0 K; the search lets the outer 3 to 4 Å of each crystal mix, which for a reactive metal can take up most or all of the contact, as that may be only 11 Å thick", "the search is short and can miss the lowest arrangement, and the barriers have no image lowering or band bending", "the k-mesh is shifted to leave out the zone's centre, so states at a band's very edge aren't sampled; a negative barrier means that the Fermi level lies in the band, and its size is rough", "VASP supplied the band edges' small steps from the k-mesh to the true extrema, and the spin–orbit shift", "in choosing the cells, any more or less N than a stoichiometric face has was priced at whichever end of the semiconductor's range of chemical potentials favours it least"], "electron_barrier_eV": 3.13, "hole_barrier_eV": 2.48, "hse06_band_gap_eV": 5.61, "interface_energy_J_per_m2": 2.26, "interface_energy_with_no_reservoir_J_per_m2": 2.33, "values_are": "means over the cells", "cells_without_a_result": 0, "barrier_standard_error_eV": 0.27, "barrier_standard_error_is": "from the 0.27 eV by which such a contact's cells usually scatter", "chemical_potentials_against_the_elements_eV": {"Al": -1.63, "N": -1.63, "Pd": -0.6, "Zn": -0.6}, "cells": [{"contact_face": "(110)", "contact_strains_percent": [-4.0, -5.8], "area_angstrom2": 61.8, "formula": "Al72N72Pd33Zn34", "electron_barrier_eV": 3.13, "hole_barrier_eV": 2.48, "interface_energy_J_per_m2": 2.26, "rough_electron_barriers_at_the_semiconductors_upper_and_lower_faces_from_the_field_in_its_middle_eV": [3.19, 3.07], "k_mesh": [6, 2, 1], "largest_force_eV_per_angstrom": 0.073, "relaxation_settled": true, "thickest_mixed_layer_angstrom": 0.0, "contact_atoms": 67, "contact_atoms_over_3.6_angstrom_from_the_semiconductors": 49, "structure_from_the_learned_potential": {"lattice_angstrom": [[0.0, 4.974, 0.0], [-12.424, 0.0, 0.0], [-0.641, 0.676, 39.705]], "species": ["Pd", "Zn", "Zn", "Zn", "Zn", "Pd", "Pd", "Zn", "Pd", "Pd", "Zn", "Pd", "Pd", "Pd", "Pd", "Zn", "Zn", "Zn", "Zn", "N", "N", "N", "Al", "Al", "N", "Al", "Al", "N", "Al", "Al", "Al", "Al", "N", "N", "N", "N", "Al", "N", "N", "N", "Al", "Al", "Al", "N", "N", "N", "N", "Al", "Al", "Al", "Al", "Al", "N", "Al", "N", "Al", "N", "Al", "N", "Al", "N", "Al", "N", "Al", "N", "Al", "N", "Al", "N", "Al", "N", "Al", "N", "Al", "N", "Al", "N", "Al", "N", "Al", "N", "Al", "N", "Al", "N", "Al", "N", "Al", "N", "Al", "N", "Al", "N", "Al", "N", "Al", "N", "Al", "N", "Al", "N", "Al", "N", "Al", "N", "Al", "N", "Al", "N", "Al", "N", "Al", "N", "Al", "N", "Al", "N", "Al", "N", "Al", "N", "Al", "N", "Al", "N", "Al", "N", "Al", "N", "Al", "N", "Al", "Al", "Al", "Al", "N", "N", "N", "N", "Al", "N", "Al", "Al", "N", "N", "Al", "N", "N", "Al", "N", "N", "Al", "N", "Al", "Al", "Al", "N", "Al", "N", "N", "Al", "N", "Al", "Zn", "Zn", "Zn", "Zn", "Pd", "Pd", "Pd", "Pd", "Pd", "Pd", "Zn", "Zn", "Zn", "Pd", "Pd", "Pd", "Zn", "Zn", "Zn", "Zn", "Zn", "Zn", "Zn", "Pd", "Pd", "Pd", "Pd", "Pd", "Zn", "Zn", "Zn", "Zn", "Zn", "Pd", "Pd", "Pd", "Pd", "Pd", "Zn", "Zn", "Zn", "Zn", "Zn", "Pd", "Pd", "Pd", "Pd", "Pd"], "cartesian_positions_angstrom": [[-4.626, 0.429, -15.806], [-2.106, 4.903, -15.719], [-7.067, 1.201, -15.591], [-12.115, 1.684, -15.604], [-9.519, 4.225, -15.646], [-9.567, 1.783, -15.554], [-12.051, 4.132, -15.563], [-4.634, 2.891, -15.417], [-7.024, 3.671, -15.643], [-2.146, 2.43, -15.452], [-10.829, 0.486, -13.59], [-3.449, 4.393, -13.596], [-8.324, 0.186, -13.55], [-0.917, 0.617, -13.534], [-5.655, 1.123, -13.379], [-0.346, 3.063, -13.193], [-6.237, 3.544, -13.204], [-9.053, 2.65, -13.122], [-3.112, 1.967, -13.003], [-3.114, 3.052, -11.22], [-9.307, 3.097, -11.198], [-0.015, 3.107, -11.204], [-9.278, 4.964, -11.19], [-0.028, 4.974, -11.186], [-6.211, 3.123, -11.193], [-3.108, 4.921, -11.148], [-6.222, 0.033, -11.115], [-10.866, 0.61, -10.376], [-10.875, 2.508, -10.369], [-1.552, 2.49, -10.328], [-4.668, 2.499, -10.332], [-7.76, 2.516, -10.319], [-1.566, 0.598, -10.301], [-4.648, 0.606, -10.292], [-7.768, 0.629, -10.28], [-10.874, 3.082, -8.558], [-10.87, 4.981, -8.531], [-1.557, 3.08, -8.532], [-4.66, 3.084, -8.53], [-7.764, 3.093, -8.522], [-1.554, 4.973, -8.489], [-7.768, 4.985, -8.48], [-4.658, 4.977, -8.481], [-12.417, 0.598, -7.635], [-9.331, 0.604, -7.629], [-3.104, 0.599, -7.615], [-6.212, 0.604, -7.613], [-12.421, 2.5, -7.632], [-9.325, 2.505, -7.63], [-3.107, 2.498, -7.621], [-6.212, 2.503, -7.618], [-6.211, 0.013, -5.816], [-6.211, 3.089, -5.831], [-3.105, 0.012, -5.817], [-3.106, 3.088, -5.833], [0.003, 0.014, -5.827], [0.001, 3.088, -5.84], [-9.321, 0.015, -5.825], [-9.32, 3.09, -5.838], [-7.765, 2.501, -4.931], [-7.765, 0.602, -4.931], [-4.659, 2.501, -4.931], [-4.659, 0.602, -4.931], [-1.553, 2.501, -4.931], [-1.553, 0.602, -4.931], [-10.871, 2.501, -4.931], [-10.871, 0.602, -4.931], [-4.659, 0.014, -3.138], [-4.659, 3.089, -3.138], [-1.553, 0.014, -3.138], [-1.553, 3.089, -3.138], [-10.871, 0.014, -3.138], [-10.871, 3.089, -3.138], [-7.765, 0.014, -3.138], [-7.765, 3.089, -3.138], [-6.212, 2.501, -2.242], [-6.212, 0.602, -2.242], [-3.106, 2.501, -2.242], [-3.106, 0.602, -2.242], [0.0, 2.501, -2.242], [0.0, 0.602, -2.242], [-9.318, 2.501, -2.242], [-9.318, 0.602, -2.242], [-3.106, 0.014, -0.448], [-3.106, 3.089, -0.448], [0.0, 0.014, -0.448], [0.0, 3.089, -0.448], [-9.318, 0.014, -0.448], [-9.318, 3.089, -0.448], [-6.212, 0.014, -0.448], [-6.212, 3.089, -0.448], [-4.659, 2.501, 0.448], [-4.659, 0.602, 0.448], [-1.553, 2.501, 0.448], [-1.553, 0.602, 0.448], [-10.871, 2.501, 0.448], [-10.871, 0.602, 0.448], [-7.765, 2.501, 0.448], [-7.765, 0.602, 0.448], [-1.553, 0.014, 2.242], [-1.553, 3.089, 2.242], [-10.871, 0.014, 2.242], [-10.871, 3.089, 2.242], [-7.765, 0.014, 2.242], [-7.765, 3.089, 2.242], [-4.659, 0.014, 2.242], [-4.659, 3.089, 2.242], [-3.106, 2.501, 3.138], [-3.106, 0.602, 3.138], [0.0, 2.501, 3.138], [0.0, 0.602, 3.138], [-9.318, 2.501, 3.138], [-9.318, 0.602, 3.138], [-6.212, 2.501, 3.138], [-6.212, 0.602, 3.138], [0.0, 0.014, 4.931], [0.0, 3.089, 4.931], [-9.318, 0.014, 4.931], [-9.318, 3.089, 4.931], [-6.212, 0.014, 4.931], [-6.212, 3.089, 4.931], [-3.106, 0.014, 4.931], [-3.106, 3.089, 4.931], [-1.553, 2.499, 5.823], [-1.552, 0.601, 5.835], [-10.87, 2.502, 5.823], [-10.872, 0.604, 5.835], [-7.764, 2.503, 5.825], [-7.766, 0.605, 5.832], [-4.66, 2.5, 5.821], [-4.658, 0.602, 5.83], [-4.658, 4.987, 7.618], [-7.766, 4.996, 7.624], [-1.549, 4.984, 7.626], [-10.87, 4.995, 7.628], [-4.661, 3.088, 7.62], [-10.868, 3.094, 7.623], [-1.554, 3.083, 7.624], [-7.76, 3.096, 7.626], [-12.419, 2.492, 8.494], [-6.208, 0.605, 8.519], [-3.114, 2.485, 8.493], [-9.313, 2.506, 8.502], [-3.103, 0.592, 8.527], [-9.319, 0.614, 8.531], [-6.208, 2.498, 8.506], [-0.0, 0.598, 8.54], [-0.008, 3.095, 10.309], [-6.204, 4.998, 10.313], [-9.311, 3.134, 10.315], [-3.118, 3.075, 10.31], [-3.113, 4.968, 10.321], [-6.201, 3.11, 10.328], [-9.319, 5.023, 10.34], [-12.415, 4.988, 10.351], [-1.568, 2.419, 11.11], [-7.752, 0.647, 11.162], [-10.862, 2.533, 11.163], [-4.655, 0.608, 11.176], [-10.87, 0.654, 11.198], [-7.758, 2.51, 11.185], [-1.561, 0.548, 11.226], [-4.663, 2.474, 11.222], [-1.646, 4.314, 13.059], [-7.632, 0.278, 13.084], [-4.638, 0.14, 13.097], [-10.91, 0.952, 13.211], [-9.002, 2.964, 13.381], [-6.299, 2.903, 13.424], [-1.161, 1.713, 13.466], [-11.615, 3.532, 13.531], [-3.594, 2.749, 13.589], [-5.261, 1.18, 15.4], [-7.814, 1.85, 15.379], [-2.744, 0.743, 15.347], [-10.106, 4.499, 15.403], [-7.57, 4.358, 15.485], [-0.231, 0.188, 15.563], [-10.418, 1.996, 15.576], [-4.983, 3.683, 15.488], [-0.548, 2.712, 15.614], [-8.966, 3.203, 17.552], [-6.451, 0.308, 17.617], [-1.56, 4.068, 17.583], [-11.48, 1.1, 17.743], [-3.965, 2.24, 17.493], [-8.968, 0.715, 17.621], [-6.443, 2.786, 17.574], [-1.56, 1.574, 17.69], [-11.49, 3.593, 17.663], [-3.966, 4.731, 17.609], [-7.689, 1.77, 19.725], [-5.244, 3.755, 19.726], [-0.277, 2.546, 19.808], [-10.227, 4.716, 19.801], [-2.779, 0.609, 19.802], [-7.738, 4.248, 19.74], [-5.212, 1.28, 19.757], [-0.315, 0.051, 19.828], [-10.168, 2.233, 19.781], [-2.781, 3.1, 19.754], [-6.494, 0.262, 21.834], [-3.977, 2.143, 21.955], [-11.449, 1.113, 21.989], [-8.944, 3.358, 21.944], [-1.558, 4.013, 21.979], [-6.458, 2.765, 21.915], [-4.025, 4.596, 21.901], [-11.471, 3.593, 21.916], [-8.932, 0.88, 21.919], [-1.525, 1.54, 21.923]]}, "structure_relaxed_in_r2scan": {"lattice_angstrom": [[0.0, 4.974, 0.0], [-12.424, 0.0, 0.0], [-0.684, 0.69, 39.707]], "species": ["Pd", "Zn", "Zn", "Zn", "Zn", "Pd", "Pd", "Zn", "Pd", "Pd", "Zn", "Pd", "Pd", "Pd", "Pd", "Zn", "Zn", "Zn", "Zn", "N", "N", "N", "Al", "Al", "N", "Al", "Al", "N", "Al", "Al", "Al", "Al", "N", "N", "N", "N", "Al", "N", "N", "N", "Al", "Al", "Al", "N", "N", "N", "N", "Al", "Al", "Al", "Al", "Al", "N", "Al", "N", "Al", "N", "Al", "N", "Al", "N", "Al", "N", "Al", "N", "Al", "N", "Al", "N", "Al", "N", "Al", "N", "Al", "N", "Al", "N", "Al", "N", "Al", "N", "Al", "N", "Al", "N", "Al", "N", "Al", "N", "Al", "N", "Al", "N", "Al", "N", "Al", "N", "Al", "N", "Al", "N", "Al", "N", "Al", "N", "Al", "N", "Al", "N", "Al", "N", "Al", "N", "Al", "N", "Al", "N", "Al", "N", "Al", "N", "Al", "N", "Al", "N", "Al", "N", "Al", "N", "Al", "N", "Al", "Al", "Al", "Al", "N", "N", "N", "N", "Al", "N", "Al", "Al", "N", "N", "Al", "N", "N", "Al", "N", "N", "Al", "N", "Al", "Al", "Al", "N", "Al", "N", "N", "Al", "N", "Al", "Zn", "Zn", "Zn", "Zn", "Pd", "Pd", "Pd", "Pd", "Pd", "Pd", "Zn", "Zn", "Zn", "Pd", "Pd", "Pd", "Zn", "Zn", "Zn", "Zn", "Zn", "Zn", "Zn", "Pd", "Pd", "Pd", "Pd", "Pd", "Zn", "Zn", "Zn", "Zn", "Zn", "Pd", "Pd", "Pd", "Pd", "Pd", "Zn", "Zn", "Zn", "Zn", "Zn", "Pd", "Pd", "Pd", "Pd", "Pd"], "cartesian_positions_angstrom": [[-4.567, 0.432, -15.805], [-2.084, 4.881, -15.73], [-7.014, 1.16, -15.65], [-12.049, 1.729, -15.621], [-9.519, 4.193, -15.652], [-9.492, 1.753, -15.576], [-12.046, 4.172, -15.589], [-4.61, 2.898, -15.393], [-7.013, 3.632, -15.588], [-2.119, 2.413, -15.458], [-10.797, 0.503, -13.627], [-3.37, 4.401, -13.588], [-8.295, 0.184, -13.574], [-0.878, 0.661, -13.563], [-5.651, 1.021, -13.437], [-0.419, 3.114, -13.204], [-6.244, 3.435, -13.151], [-8.996, 2.657, -13.137], [-3.126, 1.968, -13.01], [-3.119, 3.062, -11.204], [-9.309, 3.104, -11.197], [-0.027, 3.127, -11.199], [-9.277, 4.974, -11.219], [-0.034, 4.993, -11.208], [-6.214, 3.156, -11.144], [-3.111, 4.938, -11.148], [-6.223, 0.06, -11.129], [-10.869, 0.617, -10.374], [-10.883, 2.516, -10.39], [-1.555, 2.499, -10.334], [-4.67, 2.512, -10.327], [-7.768, 2.527, -10.319], [-1.568, 0.608, -10.284], [-4.651, 0.62, -10.273], [-7.773, 0.642, -10.27], [-10.875, 3.089, -8.558], [-10.872, 4.988, -8.552], [-1.559, 3.086, -8.522], [-4.659, 3.092, -8.51], [-7.769, 3.101, -8.508], [-1.554, 4.98, -8.499], [-7.772, 4.993, -8.493], [-4.661, 4.985, -8.487], [-12.415, 0.602, -7.632], [-9.334, 0.607, -7.627], [-3.104, 0.602, -7.607], [-6.216, 0.608, -7.608], [-12.42, 2.504, -7.641], [-9.33, 2.507, -7.638], [-3.106, 2.5, -7.622], [-6.215, 2.508, -7.62], [-6.213, 0.014, -5.821], [-6.212, 3.091, -5.823], [-3.105, 0.012, -5.821], [-3.106, 3.088, -5.824], [0.003, 0.015, -5.834], [0.001, 3.088, -5.837], [-9.322, 0.015, -5.832], [-9.32, 3.089, -5.834], [-7.765, 2.501, -4.931], [-7.765, 0.602, -4.931], [-4.659, 2.501, -4.931], [-4.659, 0.602, -4.931], [-1.553, 2.501, -4.931], [-1.553, 0.602, -4.931], [-10.871, 2.501, -4.931], [-10.871, 0.602, -4.931], [-4.659, 0.014, -3.138], [-4.659, 3.089, -3.138], [-1.553, 0.014, -3.138], [-1.553, 3.089, -3.138], [-10.871, 0.014, -3.138], [-10.871, 3.089, -3.138], [-7.765, 0.014, -3.138], [-7.765, 3.089, -3.138], [-6.212, 2.501, -2.242], [-6.212, 0.602, -2.242], [-3.106, 2.501, -2.242], [-3.106, 0.602, -2.242], [0.0, 2.501, -2.242], [0.0, 0.602, -2.242], [-9.318, 2.501, -2.242], [-9.318, 0.602, -2.242], [-3.106, 0.014, -0.448], [-3.106, 3.089, -0.448], [0.0, 0.014, -0.448], [0.0, 3.089, -0.448], [-9.318, 0.014, -0.448], [-9.318, 3.089, -0.448], [-6.212, 0.014, -0.448], [-6.212, 3.089, -0.448], [-4.659, 2.501, 0.448], [-4.659, 0.602, 0.448], [-1.553, 2.501, 0.448], [-1.553, 0.602, 0.448], [-10.871, 2.501, 0.448], [-10.871, 0.602, 0.448], [-7.765, 2.501, 0.448], [-7.765, 0.602, 0.448], [-1.553, 0.014, 2.242], [-1.553, 3.089, 2.242], [-10.871, 0.014, 2.242], [-10.871, 3.089, 2.242], [-7.765, 0.014, 2.242], [-7.765, 3.089, 2.242], [-4.659, 0.014, 2.242], [-4.659, 3.089, 2.242], [-3.106, 2.501, 3.138], [-3.106, 0.602, 3.138], [0.0, 2.501, 3.138], [0.0, 0.602, 3.138], [-9.318, 2.501, 3.138], [-9.318, 0.602, 3.138], [-6.212, 2.501, 3.138], [-6.212, 0.602, 3.138], [0.0, 0.014, 4.931], [0.0, 3.089, 4.931], [-9.318, 0.014, 4.931], [-9.318, 3.089, 4.931], [-6.212, 0.014, 4.931], [-6.212, 3.089, 4.931], [-3.106, 0.014, 4.931], [-3.106, 3.089, 4.931], [-1.553, 2.498, 5.828], [-1.552, 0.6, 5.829], [-10.869, 2.501, 5.828], [-10.87, 0.603, 5.83], [-7.764, 2.502, 5.831], [-7.765, 0.603, 5.829], [-4.66, 2.499, 5.826], [-4.658, 0.601, 5.826], [-4.657, 4.986, 7.623], [-7.767, 4.995, 7.631], [-1.549, 4.984, 7.63], [-10.868, 4.995, 7.633], [-4.661, 3.087, 7.616], [-10.866, 3.094, 7.62], [-1.555, 3.083, 7.62], [-7.762, 3.095, 7.625], [-12.418, 2.496, 8.502], [-6.208, 0.606, 8.511], [-3.114, 2.487, 8.506], [-9.314, 2.509, 8.517], [-3.103, 0.593, 8.519], [-9.318, 0.616, 8.528], [-6.208, 2.499, 8.517], [0.001, 0.602, 8.527], [-0.005, 3.101, 10.291], [-6.202, 5.001, 10.318], [-9.311, 3.138, 10.311], [-3.119, 3.078, 10.301], [-3.109, 4.972, 10.331], [-6.2, 3.112, 10.313], [-9.321, 5.027, 10.354], [-12.416, 4.994, 10.351], [-1.564, 2.436, 11.122], [-7.75, 0.655, 11.15], [-10.866, 2.542, 11.18], [-4.654, 0.614, 11.16], [-10.872, 0.667, 11.185], [-7.753, 2.516, 11.203], [-1.557, 0.56, 11.206], [-4.664, 2.481, 11.238], [-1.615, 4.323, 13.097], [-7.599, 0.268, 13.079], [-4.624, 0.17, 13.099], [-10.988, 0.915, 13.213], [-8.995, 2.952, 13.386], [-6.305, 2.911, 13.431], [-1.209, 1.731, 13.469], [-11.606, 3.482, 13.528], [-3.618, 2.772, 13.589], [-5.27, 1.205, 15.398], [-7.807, 1.817, 15.383], [-2.765, 0.724, 15.355], [-10.136, 4.514, 15.415], [-7.605, 4.322, 15.47], [-0.248, 0.17, 15.521], [-10.402, 2.011, 15.56], [-5.006, 3.718, 15.494], [-0.544, 2.685, 15.617], [-8.979, 3.197, 17.556], [-6.455, 0.304, 17.587], [-1.564, 4.064, 17.57], [-11.486, 1.095, 17.713], [-3.975, 2.24, 17.482], [-8.971, 0.709, 17.608], [-6.46, 2.784, 17.586], [-1.562, 1.569, 17.686], [-11.497, 3.589, 17.666], [-3.97, 4.729, 17.617], [-7.705, 1.788, 19.717], [-5.241, 3.75, 19.717], [-0.282, 2.548, 19.805], [-10.223, 4.686, 19.782], [-2.783, 0.605, 19.788], [-7.723, 4.273, 19.748], [-5.225, 1.273, 19.764], [-0.314, 0.057, 19.825], [-10.192, 2.2, 19.793], [-2.778, 3.093, 19.761], [-6.504, 0.262, 21.871], [-3.972, 2.153, 21.956], [-11.453, 1.129, 22.0], [-8.94, 3.342, 21.941], [-1.568, 3.999, 21.977], [-6.452, 2.769, 21.908], [-4.034, 4.607, 21.885], [-11.47, 3.612, 21.92], [-8.943, 0.856, 21.922], [-1.53, 1.526, 21.928]]}}], "notes_on_the_results": {"notes": ["the search could add or remove atoms at the chemical potentials given, as if from a reservoir, and the interface energy includes what that gained; had the two crystals been their only source, with pure elements left over, the same cells would give 2.33 J/m², or less if those elements reacted in turn"]}, "run_times": ["structure search with the learned potential PET-MAD (211 atoms): 565 s on 16 vCPUs (Intel Xeon).", "r²SCAN relaxation in our DFT code (211 atoms): 595 s on 16 vCPUs (AMD EPYC).", "r²SCAN single point in our DFT code (211 atoms): 1,074 s on 16 vCPUs (Intel Xeon)."]}